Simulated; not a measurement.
{"property": "migration barrier, by several methods", "host": "SrTiO3", "host_structure": "tetragonal", "defect": "interstitial F", "charge": -1, "unpaired_electrons": 0, "definition": "The highest point of the lowest path that was found on which the guest can travel without end in at least one direction, counted from the defect's lowest form (a form is a relaxed local minimum), at a fixed charge and spin. As for diffusion in equilibrium, the path needn't pass through that form, though a guest that starts there has to get out of it first. The guest may take a host atom's site while that atom stays beside it (within 3.3 Å for the lowest form, unless the path has a lower one, and about 4.7 Å on the way, or 0.3 Å more in the larger cell). It leaves out the energy to form the defect, and any trapping at others. That path is r²SCAN's, for travel within the (1 1 0) plane, to within about 0.05 eV. A rough first look in r²SCAN tried the charges +1 and −1. This one was taken as the lowest of those over part of the gap. It needn't be the stable one at a given Fermi level.", "in_every_method": "The structures are r²SCAN's, in fixed supercells on the host's r²SCAN lattice, and the other methods' values are at those. A method shares the doubts of those that it builds on. There is no zero-point, thermal or spin–orbit term, and the two functionals have no added dispersion term. The values are for supercells with no spin polarisation, and a state with opposite moments on two parts of the defect can be lower. A charged cell has a uniform background, and no correction, which would nearly cancel in a barrier.", "check_against_measurements": "The only measured barriers of interstitials in oxides were of H, Li and He in TiO₂, SnO₂ and In₂O₃. The methods agreed far better with each other than with those. The search can miss a lower form or path, which no later method would mend, and a measured barrier can include trapping or be along a harder direction.", "methods": [{"method": "r²SCAN", "program": "dft", "how": "Plane-wave PAW DFT, on the host's r²SCAN lattice, with the supercell fixed and all atoms free. Forms were relaxed from many starts and joined by climbing-image elastic bands, in r²SCAN at 420 eV, in 80 sites with one mean-value k-point. The search then went on from its low forms and hops in 270 sites with one mean-value k-point. In all it took 132 relaxations and 113 bands in r²SCAN. r²SCAN's barrier is from single points on the deciding structures, at 520 eV with 2×2×2 k-points. Those runs were made earlier, and aren't among the times below.", "known_error": "It missed 5 measured barriers in oxides by 0.42 eV on average (at worst 1.16 too low).", "barrier_eV": 0.92}, {"method": "HSE06", "program": "dft", "how": "r²SCAN's value, plus the change from r²SCAN to HSE06 in self-consistent single points, in 80 sites at 520 eV with one mean-value k-point.", "known_error": "It missed 5 measured barriers in oxides by 0.44 eV on average (at worst 1.17 too low).", "barrier_eV": 0.9}, {"method": "RPA+ on r²SCAN's orbitals", "program": "dft", "how": "r²SCAN's value, plus the change from r²SCAN to exact exchange with random-phase correlation and a local short-range correction, evaluated once on r²SCAN's orbitals. That is for the whole cell of 80 sites at 500 eV, without the cores' correlation, at the one k-point (½, ½, 0).", "known_error": "It missed 5 measured barriers in oxides by 0.47 eV on average (at worst 1.16 too low). Another k-point moved its change by up to 0.24 eV in a test with a small gap, and by 0.03 or less in four others.", "barrier_eV": 0.93, "each_run_with_its_scf": ["17.8 minutes on 32 vCPUs, with 20 GiB", "15.9 minutes on 32 vCPUs, with 20 GiB"]}, {"method": "RPA+ on HSE06's orbitals", "program": "dft", "how": "HSE06's value, plus the change from HSE06 to exact exchange with random-phase correlation and a local short-range correction, evaluated once on HSE06's orbitals. That is for the whole cell of 80 sites at 500 eV, without the cores' correlation, at the one k-point (½, ½, 0).", "known_error": "It missed 5 measured barriers in oxides by 0.47 eV on average (at worst 1.16 too low). Other k-points moved its change by up to 0.05 eV in five hops in Si and Ge.", "barrier_eV": 0.96, "each_run_with_its_scf": ["18.0 minutes on 32 vCPUs, with 28 GiB", "23.1 minutes on 32 vCPUs, with 29 GiB"]}, {"method": "CCSD(T) embedded in RPA+", "program": "dft", "how": "The value in RPA+ on HSE06's orbitals, plus the change when coupled cluster with singles, doubles and perturbative triples replaces it for a region around the defect, in the same cell and at the same k-point. It keeps about 8 to 11 virtual natural orbitals for each occupied one, with an MP2 correction for more. The rest of the crystal stays in RPA+.", "known_error": "It missed 5 measured barriers in oxides by 0.46 eV on average (at worst 1.13 too low). A larger region or more virtual orbitals moved it by up to 0.03 eV in five simple closed-shell hops.", "why_null": "It wasn't run, since a region of whole shells, with all the nearest neighbours of the atoms that change, would have over about 48 occupied orbitals, the limit that was set for these machines' memory.", "barrier_eV": null}], "structures": {"about": "r²SCAN's places in the smaller cell, in Å, of the atoms near the change, at the minimum and then at the saddle, where like atoms are paired by nearness. The saddle needn't lie beside the minimum, so the arrows needn't show a single hop, and an atom's periodic image may be nearer to the guest than the place that is shown.", "unit_cell_ang": [[5.518, 0.0, 0.0], [0.0, 5.518, 0.0], [0.0, 0.0, 7.827]], "supercell_ang": [[-11.036, 0.0, 0.0], [0.0, 11.036, 0.0], [5.518, -5.518, -7.827]], "atoms": ["F 0.00 0.00 0.00 → -0.67 -0.81 0.01", "O -2.30 -2.17 -2.18 → -2.00 -1.92 -3.48", "O -0.90 -0.81 -3.94 → -0.39 -0.33 -3.95", "O -1.52 -1.52 0.01 → -2.22 -2.22 -1.20", "Ti -0.92 -0.89 -1.73 → -1.04 -0.99 -2.21", "Ti -0.89 -0.86 -5.81 → -0.93 -0.89 -5.65", "Ti -3.61 -3.58 -1.94 → -3.48 -3.44 -1.93", "Ti -0.90 -0.87 1.77 → -0.90 -0.84 2.09", "Sr -3.61 -0.86 -3.90 → -3.88 -0.68 -3.95", "Sr 2.11 -0.94 0.01 → 1.86 -0.83 0.02", "Sr -0.90 -3.56 -3.88 → -0.76 -3.82 -3.95", "O 0.48 0.61 2.19 → 0.48 0.53 1.91", "O 0.57 0.54 -2.19 → 0.56 0.51 -1.83", "Sr -0.96 2.12 0.03 → -0.86 1.86 0.01", "Sr -0.85 -3.76 0.03 → -0.84 -3.66 0.10", "Sr -3.77 -0.82 0.02 → -3.69 -0.83 0.09", "Sr -0.86 1.85 -3.88 → -0.89 1.99 -3.88", "Sr 1.83 -0.84 -3.89 → 1.94 -0.85 -3.86", "O -2.21 -2.26 2.19 → -2.17 -2.27 1.91", "O 0.49 0.60 -5.89 → 0.49 0.55 -6.03", "O -3.65 -3.51 -0.02 → -3.77 -3.66 -0.02", "O -3.54 -3.64 -3.93 → -3.66 -3.82 -3.94", "O -2.20 -2.24 -5.90 → -2.20 -2.33 -6.01", "O 1.82 1.97 -0.01 → 1.85 1.96 0.00", "O 0.57 -2.13 1.88 → 0.56 -2.20 1.98", "O -2.24 0.53 1.81 → -2.25 0.47 1.83", "O -5.04 -2.24 -2.06 → -4.92 -2.20 -2.08", "O 0.57 -2.17 -5.83 → 0.54 -2.24 -5.73", "O -2.28 0.53 -5.92 → -2.29 0.42 -5.85", "O -2.19 -4.93 -1.91 → -2.17 -4.93 -1.92", "O -2.16 0.59 -1.83 → -2.25 0.50 -1.92", "O 0.48 -2.20 -1.91 → 0.48 -2.29 -2.06", "O 1.95 1.86 -3.93 → 1.94 1.82 -3.93", "Ti 1.83 1.85 -1.92 → 1.81 1.85 -1.91", "Ti 1.83 1.86 2.00 → 1.88 1.92 2.03"]}, "run_times": ["r²SCAN single point, in the DFT code, 2 runs (81 atoms): 11 s each on 16 vCPUs (AMD EPYC).", "HSE06 single point, in the DFT code, 2 runs (81 atoms): 44 to 51 s each on 16 vCPUs (AMD EPYC).", "RPA+ single point on r²SCAN's orbitals, in the DFT code, 2 runs (81 atoms): 956 to 1,070 s each on 32 vCPUs (AMD EPYC).", "RPA+ single point on HSE06's orbitals, in the DFT code, 2 runs (81 atoms): 1,079 to 1,389 s each on 32 vCPUs (AMD EPYC)."]}